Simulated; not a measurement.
{"formula": "RbNbOBr4", "space_group": "C2", "property": "relaxed structure and formation energy", "method": {"name": "r²SCAN+rVV10", "program": "dft", "known_error": "On layered crystals in our tests, it missed measured formation enthalpies by 0.08 eV per atom and volumes by 1.9% on average. Its competing phases and elements may have used any of our builds. Put on one zero, their energies agreed within 0.13 meV per atom in nine of ten, but about one magnetic run in fifty ended in another state."}, "notes": ["A learned potential took the relaxation's first steps, and DFT finished it. No distortion of lower symmetry was looked for, except any that an order of spins or orbitals brings, so the crystal may be unstable against one.", "The hull is built from a list of measured and predicted phases of these elements, in the same method. Most of those were relaxed by a learned potential and then loosely by DFT, which in a few left the potential's cell as it was.", "In our tests the cohesive energies of 22 transition metals missed by 0.4 eV per atom on average, and a compound carries its elements' errors in proportion.", "A label such as Br1 counts that element's sites, in the structure's order.", "The formation energy is relative to bcc Rb, bcc Nb, O₂ molecules and solid Br₂.", "Our list of phases has no other structure of this formula, so none was compared.", "The gap of a halide in r²SCAN+rVV10 is typically 25 to 35% too narrow, by our tests."], "values": {"formation_energy_eV_per_atom": -1.712, "energy_above_hull_meV_per_atom": 2, "cohesive_energy_eV_per_atom": 4.05, "band_gap_eV": 2.18, "gap_is_direct": false, "least_direct_gap_eV": 2.19, "density_g_per_cm3": 4.34, "volume_Å3_per_atom": 28.07, "magnetic_order": "none", "dimensions_of_bonding": 2, "is_polar": true, "nearest_neighbours_Å": {"Nb–O": 1.76, "Nb–Br": 2.55, "Rb–Br": 3.4}, "neighbours": {"Rb": "8 Br at 3.40 to 3.48 Å [RbBr₈ cube]", "Nb": "2 O at 1.76 and 2.28 Å (180° apart) and 4 Br (2 at 2.55 and 2 at 2.57 Å) [NbO₂Br₄ octahedron, uneven bonds, angles 83 to 97°]", "O": "2 Nb at 1.76 and 2.28 Å (180° apart)", "Br1": "1 Nb at 2.55 Å and 2 Rb at 3.40 and 3.42 Å", "Br2": "1 Nb at 2.57 Å and 2 Rb at 3.47 and 3.48 Å"}, "lowest_mixture_of_other_formulas": [{"formula": "Rb2Nb3O5Br7", "space_group": "C2/c", "share_of_atoms": 0.486, "formation_energy_eV_per_atom": -2.078, "structure_is_by_analogy": true}, {"formula": "RbNbBr6", "space_group": "C2/c", "share_of_atoms": 0.457, "formation_energy_eV_per_atom": -1.293, "structure_is_by_analogy": true}, {"formula": "RbBr", "space_group": "Pm-3m", "share_of_atoms": 0.057, "formation_energy_eV_per_atom": -1.985, "structure_is_from": "the Materials Project"}], "energy_above_that_mixture_meV_per_atom": 2}, "structure": {"cell": {"a": 13.089, "b": 4.034, "c": 7.834, "beta": 108.17}, "sites": [["Rb", "2a", 0, 0, 0], ["Nb", "2b", 0, 0.568, 0.5], ["O", "2b", 0, 0.0032, 0.5], ["Br", "4c", 0.142, 0.4947, 0.343], ["Br", "4c", 0.148, 0.4964, 0.8026]], "relaxed_in": "r²SCAN+rVV10", "before_relaxation": {"source": "a calculated one, made by putting other elements into a structure from the Materials Project or the Crystallography Open Database and relaxing it with the learned potential PET-OMat", "space_group": "C2", "cell": {"a": 14.143, "b": 4.177, "c": 8.029, "beta": 107.04}, "sites": [["Rb", "2a", 0, 0, 0], ["Nb", "2b", 0, 0.5743, 0.5], ["O", "2b", 0, 0.0006, 0.5], ["Br", "4c", 0.1327, 0.4942, 0.3435], ["Br", "4c", 0.1359, 0.4967, 0.7933]]}}, "notes_on_the_results": {"notes": ["Through its 2 O and 4 Br, Nb shares corners with 2 Nb (Nb–O–Nb 180°). That count leaves out Rb.", "The strongest bonds, judged by their lengths, form layers, and the shortest contact between those is Br–Br at 3.71 Å.", "The RbBr in the mixture lies 3 meV per atom below its usual form, which is in space group Fm-3m (COD 9009737).", "No moments survive from a start with parallel spins.", "The band gap is indirect, from a point near k = (0.01, 0.27, 0.43) to the zone-boundary point k = (1, 0, 0). The least direct gap lies at Γ. Here k is in the reciprocal axes of the conventional cell."]}, "run_times": {"relaxation_and_ground_state": ["r²SCAN+rVV10 single point (7 atoms, 60 k-points, spin-polarised): 8 s on 4 vCPUs (AMD EPYC 9R45).", "r²SCAN+rVV10 relaxation (7 atoms, 60 k-points, 8 steps): 4 s on one H100 GPU.", "r²SCAN+rVV10 relaxation (7 atoms, 225 k-points, 2 steps): 9 s on 16 vCPUs (AMD EPYC).", "r²SCAN+rVV10 single point with band energies, 2 runs (7 atoms, 60 k-points): 31 s (bands at 88 k-points) and 38 s (bands at 58 k-points) on 4 vCPUs.", "r²SCAN+rVV10 single point with band energies (7 atoms, 60 k-points, bands at 45 k-points): 6 s on 16 vCPUs (Intel Xeon).", "Together these used 9.1 vCPU-minutes and 4 s of an H100."]}}